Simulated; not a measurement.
{"formula": "Ag2CuNpO6", "space_group": "C2/m", "property": "Bader charges", "method": {"name": "r²SCAN+U (U = 3 eV on Cu), with Bader's analysis of the density", "program": "our DFT code", "known_error": "In our tests on over 100 crystals, our DFT code's and VASP's mean charges of an element differed by 0.01 e in the median, and by about 0.3 e at most, in perchlorates, where our DFT code's match a calculation with all the electrons."}, "notes": ["Sites are numbered by element in the order of the structure's list, and are given only where an element's atoms differ by 0.05 e or more.", "A Bader charge is not an oxidation state: in a salt it's usually smaller, and in an alloy it also counts how the atoms share the space.", "Our own script averages the atoms' charges, and gives any maximum of the density on a bond between two like atoms of a non-metal or metalloid to those atoms.", "Electrons between the atoms, as in an electride, count as an atom's unless the density has a maximum there.", "The values leave out spin–orbit coupling.", "The remaining notes are on the crystal's structure and ground state.", "r²SCAN+U can choose the wrong magnetic order, or give one to a crystal that really has none."], "caution": "The crystal's structure or ground state is in some doubt; see the notes after the results.", "values": {"mean_charges_e": {"Ag": 0.82, "Cu": 1.24, "Np": 2.9, "O": -0.96}, "charges_of_unlike_sites_e": {"O1": -0.91, "O2": -0.99}, "mean_basin_volumes_Å3": {"Ag": 17.1, "Cu": 10.8, "Np": 13.3, "O": 12.3}}, "structure": {"cell": {"a": 10.691, "b": 5.526, "c": 4.916, "beta": 114.63}, "sites": [["Ag", "4i", 0.2314, 0, 0.685], ["Cu", "2a", 0, 0, 0], ["Np", "2d", 0, 0.5, 0.5], ["O", "4i", 0.3273, 0, 0.1827], ["O", "8j", 0.0756, 0.2319, 0.2971]], "relaxed_in": "r²SCAN+U (U = 3 eV on Cu)", "starting_structure": "a calculated one from the Alexandria database"}, "ground_state": {"method": "r²SCAN+U", "program": "our DFT code", "energy_above_hull_meV_per_atom": 78, "magnetic_order": "ferrimagnetic", "kind_of_order_is_decided_in_this_method": false}, "notes_on_the_results": {"notes": ["The remaining notes are on the crystal's structure and ground state.", "The magnetic order is undecided, since the lowest states are too close to rank with confidence.", "The crystal comes out as a metal with its U, which suits insulators: a U favours moments, and an order of charges or orbitals that would open a gap can be missed."]}, "run_times": {"this_property": ["Our DFT code, r²SCAN+U single point with Bader charges (10 atoms, 720 k-points, spin-polarised): 60 s on 16 vCPUs (Intel Xeon)."]}}